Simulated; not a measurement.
{"formula": "GdCr2Al20", "space_group": "Fd-3m", "property": "Mössbauer parameters", "of": {"nucleus": "155Gd"}, "method": {"name": "r²SCAN", "program": "dft", "known_error": "In our tests its isomer shifts missed 17 measured ones by 0.02 mm/s on average, of a range of 0.7."}, "notes": ["The parameters are for atoms at rest. Velocities are for the γ ray of 86.5 keV.", "The isomer shift is against a source in SmPd₃, from the density at the nucleus by a straight line that is fitted to the measured shifts of 17 sites. Thirteen of those sites are in closely related silicides, and none is in an oxide.", "The remaining notes are on the crystal's structure and ground state.", "r²SCAN puts the magnetic metals Cr, Fe and Co too low in energy beside many of their compounds, so one that has been made can seem unstable, most of all where that element is among its competing phases.", "r²SCAN can give a metal moments that are too large, or that the real one lacks, and can choose the wrong order."], "values": {"sites": {"Gd": {"isomer_shift_mm_per_s": 0.55, "quadrupole_coupling_mm_per_s": 0}}}, "structure": {"origin_choice": 2, "cell": {"a": 14.355}, "sites": [["Gd", "8a", 0.125, 0.125, 0.125], ["Cr", "16d", 0.5, 0.5, 0.5], ["Al", "16c", 0, 0, 0], ["Al", "48f", 0.4885, 0.125, 0.125], ["Al", "96g", 0.0584, 0.0584, 0.3264]], "relaxed_in": "r²SCAN", "starting_structure": "a measured one from the Crystallography Open Database"}, "ground_state": {"method": "r²SCAN", "program": "dft", "energy_above_hull_meV_per_atom": 3, "magnetic_order": "ferromagnetic"}, "notes_on_the_results": {"notes": ["No hyperfine field is given, since in our tests at Eu and Gd its contact part was 3 to 8 times the whole measured field."]}, "run_times": {"this_property": ["r²SCAN single point with electric field gradients, 2 runs (46 atoms, spin-polarised): 2.5 min (5×5×5 k-mesh) and 6.6 min (4×4×4 k-mesh) on 16 vCPUs (AMD EPYC)."]}}